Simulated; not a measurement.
{"formula": "PtGe2", "space_group": "Pnnm", "property": "shifts of the vibrations at Γ with pressure", "method": {"name": "harmonic modes at Γ, from force constants by perturbation theory in r²SCAN, in cells with 2% less and more volume, with the shape and atoms relaxed", "program": "The DFT code, with our own scripts for the modes and their slopes", "known_error": "In our only test on a metal, Sb, the slope was nearly twice the measured one, while in 14 insulators without moments, half of 62 measured slopes, all under 10 cm⁻¹ per GPa, were met within 0.4."}, "notes": ["A Grüneisen parameter is −d ln ν/d ln V, and a slope is that times the frequency over the bulk modulus, both at zero pressure and 0 K.", "In our tests, two codes' Grüneisen parameters differed by up to 0.15 for lines above 170 cm⁻¹, and mostly by up to 0.4 for those from 90 to 150, and none under 90 was compared. For a line near 90 cm⁻¹ that pressure softens fast, they were −5.9 and −4.4.", "The k-points can move a metal's low modes far: in our tests a denser mesh raised one by half in one metal, and made a large imaginary one real in another.", "The values leave out spin–orbit coupling."], "caution": "Some of these results are doubtful; see the notes after them.", "structure": {"cell": {"a": 5.763, "b": 6.227, "c": 2.962}, "sites": [["Pt", "2a", 0, 0, 0], ["Ge", "4g", 0.168, 0.3732, 0]], "relaxed_in": "r²SCAN", "starting_structure": "a measured one from the Crystallography Open Database"}, "values": {"highest_mode_slope_cm-1_per_GPa": 4.0, "highest_mode_gruneisen_parameter": 1.9, "least_gruneisen_parameter_of_modes_from_50_cm-1": -0.1, "modes": [{"frequency_cm-1": 81, "symmetry": "Au", "allowed_in": "neither Raman nor infrared", "gruneisen_parameter": -0.1, "slope_cm-1_per_GPa": -0.1, "kinetic_energy_and_motion": "Ge 52%, Pt 48%"}, {"frequency_cm-1": 100, "symmetry": "B2u", "allowed_in": "infrared", "gruneisen_parameter": 0.6, "slope_cm-1_per_GPa": 0.5, "kinetic_energy_and_motion": "Pt 55%, Ge 45%"}, {"frequency_cm-1": 108, "symmetry": "B3u", "allowed_in": "infrared", "gruneisen_parameter": 0.4, "slope_cm-1_per_GPa": 0.4, "kinetic_energy_and_motion": "Pt 74%, Ge 26%"}, {"frequency_cm-1": 108, "symmetry": "B2g", "allowed_in": "Raman", "gruneisen_parameter": 0.3, "slope_cm-1_per_GPa": 0.2, "kinetic_energy_and_motion": "Ge 100%"}, {"frequency_cm-1": 110, "symmetry": "B3g", "allowed_in": "Raman", "gruneisen_parameter": 0.4, "slope_cm-1_per_GPa": 0.4, "kinetic_energy_and_motion": "Ge 100%"}, {"frequency_cm-1": 121, "symmetry": "Au", "allowed_in": "neither Raman nor infrared", "gruneisen_parameter": 0.8, "slope_cm-1_per_GPa": 0.8, "kinetic_energy_and_motion": "Pt 52%, Ge 48%"}, {"frequency_cm-1": 132, "symmetry": "B1u", "allowed_in": "infrared", "gruneisen_parameter": 0.7, "slope_cm-1_per_GPa": 0.8, "kinetic_energy_and_motion": "Ge 57%, Pt 43%"}, {"frequency_cm-1": 149, "symmetry": "B2u", "allowed_in": "infrared", "gruneisen_parameter": 1.9, "slope_cm-1_per_GPa": 2.4, "kinetic_energy_and_motion": "Pt 57%, Ge 43%"}, {"frequency_cm-1": 153, "symmetry": "B3u", "allowed_in": "infrared", "gruneisen_parameter": 1.7, "slope_cm-1_per_GPa": 2.2, "kinetic_energy_and_motion": "Ge 60%, Pt 40%"}, {"frequency_cm-1": 193, "symmetry": "Ag", "allowed_in": "Raman", "gruneisen_parameter": 2.22, "slope_cm-1_per_GPa": 3.6, "kinetic_energy_and_motion": "Ge 100%; stretches Pt–Ge"}, {"frequency_cm-1": 214, "symmetry": "B3u", "allowed_in": "infrared", "gruneisen_parameter": 2.46, "slope_cm-1_per_GPa": 4.5, "kinetic_energy_and_motion": "Ge 72%, Pt 28%; stretches Pt–Ge"}, {"frequency_cm-1": 216, "symmetry": "B2u", "allowed_in": "infrared", "gruneisen_parameter": 2.21, "slope_cm-1_per_GPa": 4.1, "kinetic_energy_and_motion": "Ge 70%, Pt 30%; stretches Pt–Ge"}, {"frequency_cm-1": 235, "symmetry": "B1g", "allowed_in": "Raman", "gruneisen_parameter": 1.97, "slope_cm-1_per_GPa": 3.9, "kinetic_energy_and_motion": "Ge 100%"}, {"frequency_cm-1": 235, "symmetry": "Ag", "allowed_in": "Raman", "gruneisen_parameter": 1.79, "slope_cm-1_per_GPa": 3.6, "kinetic_energy_and_motion": "Ge 100%; stretches Ge–Ge"}, {"frequency_cm-1": 252, "symmetry": "B1g", "allowed_in": "Raman", "gruneisen_parameter": 1.9, "slope_cm-1_per_GPa": 4.0, "kinetic_energy_and_motion": "Ge 100%; stretches Pt–Ge"}], "bulk_modulus_GPa": 118, "percent_change_of_axes_for_1_percent_of_volume": {"a": 0.14, "b": 0.17, "c": 0.69}}, "ground_state": {"method": "r²SCAN", "program": "dft", "energy_above_hull_meV_per_atom": 16, "magnetic_order": "none"}, "notes_on_the_results": {"notes": ["If it's really a metal, free electrons largely hide the infrared lines.", "A separate calculation of its harmonic spectrum, by frozen waves, found no imaginary mode at its own wavevectors.", "The remaining notes are on the crystal's structure and ground state.", "Learned potentials relaxed some other structures of this formula and put them higher, and DFT didn't calculate them, so one may still be lower."]}, "run_times": {"this_property": ["r²SCAN relaxation in a fixed cell, 8 runs (6 atoms, 882 k-points): from 7 s (1 step) to 21 s (2 steps) on 16 vCPUs (AMD EPYC), summing to 94 s.", "r²SCAN DFPT Γ-point phonons with their ground state, 3 runs (6 atoms, 882 k-points): 5.4 to 6.2 min each on 16 vCPUs (AMD EPYC), summing to 18 min.", "Together these used 5.1 vCPU-hours."]}}